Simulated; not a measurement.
{"formula": "Cs2NpO2Br4", "space_group": "C2/m", "property": "refractive index and optical absorption", "method": {"name": "r²SCAN+rVV10 by independent particles, moved to HSE06's gap, without excitons, local fields, phonons or spin–orbit coupling", "program": "dft", "known_error": "We have no test on magnets, and in our tests on 54 other crystals with direct gaps over 1.2 eV, it missed the refractive index measured below the gap by 3% on average."}, "notes": ["In a magnet one shift for all transitions is crude, and those within an ion's own shell, which colour many such crystals, are missing. With Np, spin–orbit coupling could lower the edge by anything from almost nothing to about 1.2 eV, and no value from this spectrum is corrected for that. If p, d or f levels of Np form a band edge, spin–orbit coupling mixes them, which can brighten a weak or forbidden transition, though not one that parity forbids, and can shrink the spread between polarisations. r²SCAN+rVV10 misplaces the f levels of Np, so the transitions from or to them are unreliable.", "Spin–orbit coupling, which is left out, splits a partly filled f shell, and may change the gap and this spectrum markedly.", "The onsets share the error of HSE06's gap. We have no test on such magnets, and in our tests on four magnetic dioxides of actinides HSE06 missed the measured gap by 0.3 eV on average.", "The remaining notes are on the crystal's structure and ground state.", "A partly filled 5f shell has several states in r²SCAN, and a calculation can end in one that is up to 0.1 eV per atom above the lowest, with another gap and another ranking of the magnetic orders.", "The ground state's moments on neptunium are the spins alone, without the orbital moments that spin–orbit coupling brings. The real moments on neptunium, and their order, may be quite different, or they may vanish.", "r²SCAN puts the filled 5f levels of neptunium too high and the empty ones too low, so the real gap may be much wider than r²SCAN's, as it was by 1.5 to 2 eV in our tests of three dioxides.", "With spin–orbit coupling a gap in r²SCAN+rVV10 is usually too narrow, so it needn't be nearer the real one than the gap without.", "r²SCAN+rVV10 can choose the wrong magnetic order, or give one to a crystal that really has none."], "caution": "The crystal's structure or ground state is in some doubt; see the notes after the results.", "values": {"refractive_index_at_long_wavelengths": 1.83, "electronic_permittivity": 3.33, "refractive_index_at_589_nm": 1.89, "refractive_index_at_589_nm_by_polarisation": {"at 51° from c": 1.79, "at 38° from a": 1.93, "along b": 1.96}, "birefringence_at_long_wavelengths": 0.105, "birefringence_at_589_nm": 0.169, "abbe_number": null, "onset_of_direct_absorption_at_1_per_μm_eV": 3.08, "onset_above_band_gap_eV": 0.46, "onset_of_direct_absorption_at_10_per_μm_eV": 3.24, "direct_absorption_at_589_nm_per_μm": 0, "efficiency_of_an_ideal_solar_cell_0.5_μm_thick_by_direct_absorption_percent": 3.8}, "structure": {"cell": {"a": 12.203, "b": 7.897, "c": 6.071, "beta": 103.18}, "sites": [["Cs", "4i", 0.3298, 0, 0.6698], ["Np", "2a", 0, 0, 0], ["O", "4i", 0.1172, 0, 0.2312], ["Br", "8j", 0.1014, 0.2559, 0.7955]], "relaxed_in": "r²SCAN+rVV10", "starting_structure": "a calculated one, made by putting other elements into a structure from the Materials Project or the Crystallography Open Database and relaxing it with the learned potential PET-OMat"}, "ground_state": {"method": "r²SCAN+rVV10", "program": "dft", "energy_above_hull_meV_per_atom": 7, "magnetic_order": "antiferromagnetic", "kind_of_order_is_decided_in_this_method": false}, "notes_on_the_results": {"notes": ["Every transition is moved up by 1.30 eV, which makes the least direct gap 2.64 eV, as in HSE06. That is also its band gap, to within 0.02 eV.", "The transition across r²SCAN+rVV10's least direct gap is forbidden or nearly so: its Kane energy 2|p|²/m is under 0.01 eV. No transition at that point up to 3.0 eV higher has a mean Kane energy of 1 eV.", "Direct absorption that is under 1 per μm, but can still matter in a thick piece, begins at the least direct gap of 2.64 eV.", "Some polarisation reaches 1 per μm at 3.05 eV, and at 3.35 eV all of them do, a spread of 0.29 eV. The first polarisation lies at 38° from c and the last at 51° from c, 89° apart.", "Up to 10 eV, the mean ε₂, smoothed by 0.1 eV, has 7 peaks, of which the lowest in energy and the most prominent are 1.5 at 3.4 eV, 1.7 at 4.8 eV, 1.4 at 7.7 eV and 3.1 at 8.5 eV.", "The mean index rises by 0.0695 from 656 to 486 nm, for an Abbe number of 12.8, which doesn't count, since the crystal absorbs at or near those wavelengths.", "Sunlight (AM1.5G) offers 4.8 mA/cm² above the band gap of 2.62 eV, of which a film 500 nm thick on a mirror, with no reflection at its front, absorbs 1.8. With only the radiative loss of a perfect absorber with that gap, a film's efficiency would be 3.8%.", "The remaining notes are on the crystal's structure and ground state.", "The crystal lies 7 meV per atom above another structure of this formula, one built by analogy with a form of Cs₂UO₂Br₄, in space group P2_1/c.", "The magnetic order is undecided, since the lowest states are too close to rank with confidence.", "The gap depends on the order: in r²SCAN+rVV10 and on the same k-points, another state, with a net moment of 1.0 μB per formula unit, has a gap that is 0.09 eV narrower."]}, "run_times": {"this_property": ["HSE06 single point with band energies, 2 runs (18 atoms, 18 k-points, bands at 6 k-points, spin-polarised): 4.3 to 8.5 min each on 32 vCPUs.", "PBEsol+U single point, 2 runs (18 atoms, 6 k-points, spin-polarised): 17 to 20 s each on 4 vCPUs (Intel Xeon).", "PBEsol+U search for the lowest filling of the orbitals (18 atoms, 6 k-points, spin-polarised, light settings): 53 s on 4 vCPUs (Intel Xeon).", "r²SCAN+rVV10 single point with independent-particle optics, 2 runs (18 atoms, 108 k-points, spin-polarised): 1.9 min (1 k-point for the optics, 54 empty bands) and 41 min (123 empty bands, k·p interpolation between the k-points) on 16 vCPUs.", "Together these used 18 vCPU-hours."]}}